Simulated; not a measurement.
{"formula": "ScZr2Ru5B2", "space_group": "P4/mbm", "property": "Mössbauer parameters", "of": {"nucleus": "99Ru"}, "method": {"name": "r²SCAN", "program": "dft", "known_error": "In our tests its isomer shifts missed 11 measured ones by 0.06 mm/s on average, of a range of 1.9."}, "notes": ["The parameters are for atoms at rest. Velocities are for the γ ray of 89.4 keV. The coupling is eQVzz, for the excited level's tabulated quadrupole moment Q of +231 mb (Stone, IAEA, INDC(NDS)-0833, 2021). A site's number counts its element's sites in the structure's order.", "The isomer shift is against Ru metal, from the density at the nucleus by a straight line that is fitted to the measured shifts of 11 sites. Four of those are complex ions, which we calculated in salts of our own choice. We haven't compared this nucleus's calculated couplings with measured ones."], "structure": {"cell": {"a": 9.433, "c": 3.123}, "sites": [["Sc", "2a", 0, 0, 0], ["Zr", "4g", 0.1744, 0.6744, 0], ["Ru", "2c", 0, 0.5, 0.5], ["Ru", "8j", 0.0729, 0.2202, 0.5], ["B", "4g", 0.376, 0.876, 0]], "relaxed_in": "r²SCAN", "starting_structure": "a calculated one from the Alexandria database"}, "values": {"sites": {"Ru1": {"isomer_shift_mm_per_s": -0.13, "quadrupole_coupling_mm_per_s": -0.84, "Vzz_1e21_V_per_m2": -10.8, "asymmetry": 0.41, "Vzz_axis": "at right angles to c"}, "Ru2": {"isomer_shift_mm_per_s": -0.18, "quadrupole_coupling_mm_per_s": 0.13, "Vzz_1e21_V_per_m2": 1.66, "asymmetry": 0.49, "Vzz_axis": "at right angles to c"}}, "mean_isomer_shift_mm_per_s": -0.17}, "ground_state": {"method": "r²SCAN", "program": "dft", "energy_above_hull_meV_per_atom": 33, "magnetic_order": "none"}, "notes_on_the_results": {"notes": ["At Ru2, a coarser mesh of k-points changes the quadrupole coupling by 0.02 mm/s.", "By Löwdin's projections, Ru1's d orbitals hold 7.30 electrons, and dxy + dx²−y² − (dxz + dyz)/2 − dz² is +0.12, with z along the axis of Vzz; Ru2's d orbitals hold 7.37 electrons, and dxy + dx²−y² − (dxz + dyz)/2 − dz² is −0.07, with z along the axis of Vzz. These counts move charge from anions to cations, so they compare only between sites with like neighbours, and to about 0.03 electron. A positive imbalance makes Vzz more positive, but uneven p orbitals, which aren't counted, often outweigh it."]}, "run_times": {"this_property": ["r²SCAN single point with electric field gradients, 2 runs (20 atoms): 10 s (324 k-points) and 17 s (650 k-points) on 16 vCPUs (Intel Xeon).", "r²SCAN single point (20 atoms, 324 k-points): 15 s on 16 vCPUs (Intel Xeon).", "Together these used 11 vCPU-minutes."]}}